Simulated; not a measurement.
{"series": "Loss of H from SnHₙBr₄₋ₙ as a radical, in the gas", "what_changes": "the number of H ligands, n", "about": "These values are gathered from the members' own records, and the series may have further members that aren't given here. A pair of members is compared in the methods that have both. The methods disagree on it if two put it in opposite orders, each by more than any stated margin, and it's otherwise too close to tell if one is within that margin. Signs are counted likewise. A percentage is null where the mean size is within the margin. Agreement between methods doesn't show that they're right.", "quantities": [{"quantity": "the reaction's enthalpy at 298 K, in kJ/mol", "methods_and_checks": ["Single points, in Gaussian bases, on PBE0-D3(BJ) structures, with shared vibrational and spin–orbit terms. CCSD(T) is in a triple-zeta basis, with MP2's correction to quadruple zeta. A member may never have been made. The check that follows covers only the members that are marked as within it. On 36 measured main-group bond enthalpies (nearly all to H, halogens or alkyls, and none of them to Ga or In), ωB97M-V is off by a mean of 10 kJ/mol (3.1%), and passes the marks that were set beforehand."], "members": [{"member": "SnHBr3", "note": "It's within the check.", "ωB97M-V": 280.8, "PBE0-D3(BJ)": 264.9, "r²SCAN-D4": 263.4, "ωB97M(2)": 285.0, "CCSD(T)": 284.9}, {"member": "SnH2Br2", "note": "It's within the check.", "ωB97M-V": 295.3, "PBE0-D3(BJ)": 281.2, "r²SCAN-D4": 279.4, "ωB97M(2)": 299.2, "CCSD(T)": 299.5}, {"member": "SnH3Br", "note": "It's within the check.", "ωB97M-V": 308.1, "PBE0-D3(BJ)": 296.2, "r²SCAN-D4": 295.6, "ωB97M(2)": 311.7, "CCSD(T)": 311.9}], "agreement": {"margin": 4.0, "all methods": {"on_each_member's_sign": {"agree": 3, "disagree": 0}, "on_each_pair's_order": {"agree": 3, "disagree": 0}}, "PBE0-D3(BJ) against ωB97M-V": {"on_each_member's_sign": {"agree": 3, "disagree": 0}, "on_each_pair's_order": {"agree": 3, "disagree": 0}, "mean_difference": -14.0, "mean_absolute_difference_as_percent_of_the_mean_size": 4.7, "mean_absolute_difference_in_changes_between_members_as_percent_of_their_mean_size": 14.7}, "r²SCAN-D4 against ωB97M-V": {"on_each_member's_sign": {"agree": 3, "disagree": 0}, "on_each_pair's_order": {"agree": 3, "disagree": 0}, "mean_difference": -15.3, "mean_absolute_difference_as_percent_of_the_mean_size": 5.2, "mean_absolute_difference_in_changes_between_members_as_percent_of_their_mean_size": 17.9}, "ωB97M(2) against ωB97M-V": {"on_each_member's_sign": {"agree": 3, "disagree": 0}, "on_each_pair's_order": {"agree": 3, "disagree": 0}, "mean_difference": 3.9, "mean_absolute_difference_as_percent_of_the_mean_size": 1.3, "mean_absolute_difference_in_changes_between_members_as_percent_of_their_mean_size": 2.2}, "CCSD(T) against ωB97M-V": {"on_each_member's_sign": {"agree": 3, "disagree": 0}, "on_each_pair's_order": {"agree": 3, "disagree": 0}, "mean_difference": 4.03, "mean_absolute_difference_as_percent_of_the_mean_size": 1.4, "mean_absolute_difference_in_changes_between_members_as_percent_of_their_mean_size": 1.5}}}, {"quantity": "the length of the bond that breaks, in Å", "methods_and_checks": ["Relaxed in PBE0-D3(BJ), in the DFT code. On 33 measured gas-phase bond lengths, PBE0-D3(BJ) is off by a mean of 0.009 Å (0.5%), and passes the marks that were set beforehand."], "members": [{"member": "SnHBr3", "PBE0-D3(BJ)": 1.698}, {"member": "SnH2Br2", "PBE0-D3(BJ)": 1.699}, {"member": "SnH3Br", "PBE0-D3(BJ)": 1.702}]}]}